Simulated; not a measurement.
{"formula": "Ra2Yb(BO3)2", "space_group": "C2/m", "property": "optical response and colour of a metal", "method": {"name": "r²SCAN", "program": "dft", "known_error": "In our tests on 21 metals, its reflectance near 633 nm missed the measured one by 4 percentage points in the median, but by 19 to 28 in copper, TiN and AuAl₂, and in an earlier test by 38 in VN."}, "notes": ["The spectrum is that of independent particles, without local fields or spin–orbit coupling. The free electrons' damping isn't calculated, but taken as 0.1 eV. The transitions between bands are smeared by 0.1 eV, and their lifetimes, which would smooth peaks and dips, are left out.", "A reflectance is a flat surface's at normal incidence, and the colour is that of its mirror reflection in daylight. They and ε are means over polarisations. The film is free-standing and has that mean ε, and the sunlight is AM1.5G. The sphere is far smaller than the wavelength, and a value for a range is a mean over photon energy.", "Correlation, which makes the electrons of a narrow f band heavier, is left out, so the real plasma energies are probably lower. r²SCAN misplaces the f levels of Yb, so the transitions from or to them are unreliable.", "The remaining notes are on the crystal's structure and ground state.", "Nearly all the compounds of Ra from which the hull is built are copies of like elements' compounds, so a missing competing phase is likelier than usual.", "r²SCAN binds trivalent Yb too weakly, by about 0.6 eV for each Yb atom beyond its usual error, and divalent YbCl₂ by 0.4, in our tests against measurement."], "caution": "The crystal's structure or ground state is in some doubt; see the notes after the results.", "structure": {"cell": {"a": 9.862, "b": 5.543, "c": 6.782, "beta": 119.33}, "sites": [["Ra", "4i", 0.2142, 0, 0.6828], ["Yb", "2a", 0, 0, 0], ["B", "4i", 0.4301, 0, 0.2386], ["O", "4i", 0.2748, 0, 0.1828], ["O", "8j", 0.0077, 0.2835, 0.2615]], "relaxed_in": "r²SCAN", "starting_structure": "a guess, made by putting other elements into another crystal's structure, with its cell estimated from like compounds, by learned potentials and a fit to DFT's volumes"}, "values": {"unscreened_plasma_energy_of_free_electrons_eV": null, "polarisation_of_plasmon_and_onset": "none, as they are those of the mean ε", "lowest_plasmon_eV": null, "interband_onset_eV": 1.21, "reflectance_percent": {"450 nm": 8, "550 nm": 9, "633 nm": 11, "650 nm": 11}, "permittivity_at_633_nm": {"ε1": 3.4, "ε2": 1.3}, "interband_ε2": {"0.5 eV": 0.35, "0.75 eV": 0.4, "1 eV": 0.74, "1.25 eV": 1.1, "1.5 eV": 1.6, "2 eV": 1.3, "3 eV": 0.45, "5 eV": 0.12}, "colour_CIELAB": {"L*": 37, "a*": 1, "b*": 5, "C*": 5}, "sunlight_absorbed_by_an_opaque_piece_percent": 89, "daylight_through_a_10_nm_film_percent": 88, "width_of_hyperbolic_range_eV": 0.0, "absorption_of_a_small_sphere_in_water_um2_per_um3": {"400 to 700 nm": 5.3, "700 to 1350 nm": 3.1}, "mean_interband_ε2_from_800_to_2500_nm": 0.84}, "ground_state": {"method": "r²SCAN", "program": "dft", "energy_above_hull_meV_per_atom": 0, "magnetic_order": "none"}, "notes_on_the_results": {"notes": ["In this method it is a semimetal, whose few free carriers depend on how the Fermi level is smeared. Their plasma energy comes out about 0.5 eV (0.6 nearly perpendicular to the ab plane, 0.4 along b and 0.4 at 9° from a), which is too rough to count as a value, and the plasmon gets none either.", "Up to 8 eV, the mean ε₂ of the transitions between bands has a local peak of 1.5 at 1.6 eV. It first reaches 1 at 1.21 eV.", "Between 0.5 and 5 eV, a small sphere of it in water absorbs with its most prominent peak at 2.68 eV, where its cross-section for each volume is 6.4 μm² per μm³ and ε is 3.3 + 1.2i for the polarisation that absorbs most. The sphere's plasmon needs ε₁ near −3.5 and a small ε₂.", "The remaining notes are on the crystal's structure and ground state.", "r²SCAN puts ytterbium's filled 4f states too high, which often closes a gap. In that functional the crystal's electrons nearly fill whole bands, so the real one may well be a semiconductor.", "Spin–orbit coupling takes the ground state's density of states at the Fermi level from 0.10 to 0.00 per eV per atom."]}, "run_times": {"this_property": ["r²SCAN single point with independent-particle optics (11 atoms, 400 k-points, 65 empty bands, k·p interpolation between the k-points): 8.8 min on 16 vCPUs (AMD EPYC)."]}}